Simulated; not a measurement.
{"formula": "AgScP2S6", "space_group": "P-31c", "property": "refractive index and optical absorption", "method": {"name": "r²SCAN+rVV10 by independent particles, moved to HSE06's gap, without excitons, local fields, phonons or spin–orbit coupling", "program": "dft", "known_error": "In our tests on 54 crystals with direct gaps over 1.2 eV, it missed the refractive index measured below the gap by 3% on average, while Abbe numbers were about a quarter too high, and absorption near the edge was often only half the measured."}, "notes": ["Local fields would lower the index and the absorption most for light polarised perpendicular to its layers. In our tests on four layered semiconductors, that index less the one within the layers was 0.2 to 0.6 too high, so a large birefringence may be half the real one, and a small one many times too small or of the wrong sign.", "The onsets share the error of HSE06's gap. In our tests on 80 compounds of Cu or Ag, HSE06 missed the measured gap by 0.35 eV on average, and was usually too narrow.", "Coordinates of k are in the reciprocal axes of the conventional cell.", "The remaining notes are on the crystal's structure and ground state.", "r²SCAN+rVV10 puts Cu's and Ag's filled d levels too high, so such a compound's gap is typically 0.6 to 1.1 eV too narrow, and can close."], "structure": {"cell": {"a": 6.163, "c": 12.914}, "sites": [["Ag", "2c", "1/3", "2/3", 0.25], ["Sc", "2a", 0, 0, 0.25], ["P", "4f", "1/3", "2/3", 0.6644], ["S", "12i", 0.0303, 0.3383, 0.621]], "relaxed_in": "r²SCAN+rVV10", "starting_structure": "a measured one from the Crystallography Open Database"}, "values": {"refractive_index_at_long_wavelengths": 2.49, "electronic_permittivity": 6.21, "refractive_index_at_589_nm": 2.65, "refractive_index_at_589_nm_by_polarisation": {"across c": 2.76, "along c": 2.43}, "birefringence_at_long_wavelengths": 0.27, "birefringence_at_589_nm": 0.329, "abbe_number": 11, "onset_of_direct_absorption_at_1_per_μm_eV": 3.0, "onset_above_band_gap_eV": 0.04, "onset_of_direct_absorption_at_10_per_μm_eV": 3.18, "direct_absorption_at_589_nm_per_μm": 0, "efficiency_of_an_ideal_solar_cell_0.5_μm_thick_by_direct_absorption_percent": 4.5}, "ground_state": {"method": "r²SCAN+rVV10", "program": "dft", "energy_above_hull_meV_per_atom": 0, "magnetic_order": "none"}, "notes_on_the_results": {"notes": ["Every transition is moved up by 0.82 eV, which makes the least direct gap 2.99 eV, as in HSE06. The band gap in HSE06 is 2.96 eV, and without phonons nothing is absorbed between the two.", "The transition across r²SCAN+rVV10's least direct gap, at a point near k = (0.26, 0.26, 0.1), is weak: its Kane energy 2|p|²/m is 0.02 eV, as a mean over polarisations (0.03 across c and 0.00 along c). The first transition at that point whose mean Kane energy is 1 eV or more lies 1.22 eV higher.", "The polarisations' onsets lie close together: their spread, from where one reaches 1 per μm to where all do, is 0.01 eV.", "Up to 10 eV, the mean ε₂, smoothed, has 5 peaks, of which the lowest in energy and the most prominent are 3.9 at 3.6 eV, 7.6 at 4.6 eV, 8.5 at 6.0 eV and 8.5 at 6.8 eV.", "Sunlight (AM1.5G) offers 2.1 mA/cm² above the band gap of 2.96 eV, of which a film 500 nm thick on a mirror, with no reflection at its front, absorbs 1.8. With only the radiative loss of a perfect absorber with that gap, a film's efficiency would be 4.5%."]}, "run_times": {"this_property": ["HSE06 single point with band energies (20 atoms, 32 k-points, bands at 4 k-points): 2.3 min on 16 vCPUs (AMD EPYC).", "r²SCAN+rVV10 single point with independent-particle optics, 2 runs (20 atoms, 48 k-points): 18 s (1 k-point for the optics, 43 empty bands) and 3.6 min (91 empty bands) on 4 vCPUs (AMD EPYC).", "Together these used 52 vCPU-minutes."]}}